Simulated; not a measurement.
{"formula": "Cr3Ta8O24", "space_group": "Pmm2", "property": "plasma frequency and Fermi velocity", "method": {"name": "r²SCAN+U (U = 1 eV on Cr)", "program": "The DFT code and BoltzTraP2 26.3.1", "known_error": "In our tests on 28 metals, its plasma frequencies missed the measured ones by 13% in the median and were mostly too high, most of all in the magnets Fe and FeSn, at 1.7 and 2.6 times the measured."}, "notes": ["BoltzTraP2 interpolated the bands from 244 irreducible k-points. The sums over the Fermi surface are at 300 K, without spin–orbit coupling. The plasma frequency is Drude's, unscreened. All electrons are taken to have one mean free path λ, which isn't calculated. Correlations that make electrons heavier are left out.", "These figures depend on the U, and this method can leave a real Mott insulator metallic.", "These are the figures of the magnetic order that is given, and can change much with that order.", "The remaining notes are on the crystal's structure and ground state.", "r²SCAN+U can choose the wrong magnetic order, or give one to a crystal that really has none."], "caution": "The crystal's structure or ground state is in some doubt; see the notes after the results.", "structure": {"cell": {"a": 6.675, "b": 6.674, "c": 9.111}, "sites": [["Cr", "1a", 0, 0, 0], ["Cr", "1b", 0, 0.5, 0.4947], ["Cr", "1c", 0.5, 0, 0.5003], ["Ta", "1a", 0, 0, 0.3335], ["Ta", "1a", 0, 0, 0.6669], ["Ta", "1b", 0, 0.5, 0.162], ["Ta", "1b", 0, 0.5, 0.8275], ["Ta", "1c", 0.5, 0, 0.1691], ["Ta", "1c", 0.5, 0, 0.8066], ["Ta", "1d", 0.5, 0.5, 0.3629], ["Ta", "1d", 0.5, 0.5, 0.9902], ["O", "2e", 0.1946, 0, 0.4986], ["O", "2e", 0.195, 0, 0.8309], ["O", "2e", 0.1983, 0, 0.168], ["O", "2f", 0.2853, 0.5, 0.484], ["O", "2f", 0.2876, 0.5, 0.8557], ["O", "2f", 0.3022, 0.5, 0.1665], ["O", "2g", 0, 0.2988, 0.3279], ["O", "2g", 0, 0.301, 0.6659], ["O", "2g", 0, 0.3025, 0.0017], ["O", "2h", 0.5, 0.1898, 0.6641], ["O", "2h", 0.5, 0.1968, 0.0038], ["O", "2h", 0.5, 0.197, 0.3265]], "relaxed_in": "r²SCAN+U (U = 1 eV on Cr)", "starting_structure": "a calculated one from the Materials Project"}, "values": {"plasma_frequency_eV": 1.42, "rms_fermi_velocity_1e5_m_per_s": 4.74, "resistivity_times_mean_free_path_1e-16_ohm_m2": 115, "lowest_plasma_frequency_eV": 0.51, "highest_plasma_frequency_eV": 1.71, "resistivity_times_mean_free_path_along_best_axis_1e-16_ohm_m2": 80.0, "resistivity_times_mean_free_path_along_worst_axis_1e-16_ohm_m2": 893, "spin_polarisation_of_current_percent": 1}, "ground_state": {"method": "r²SCAN+U", "program": "dft", "energy_above_hull_meV_per_atom": 51, "magnetic_order": "ferrimagnetic", "kind_of_order_is_decided_in_this_method": false}, "notes_on_the_results": {"notes": ["The plasma frequency is 1.71 eV along a, 1.69 along b and 0.51 along c, with a root mean square of 1.42.", "The resistivity times λ is 80.0 × 10⁻¹⁶ Ω m² along a, 80.4 along b and 893 along c, with a harmonic mean of 115.", "The mean plasma frequency is 1.01 eV for the majority spin and 1.00 eV for the minority spin, which add in squares. In these sums the two spins have 0.02 and 0.02 states per eV and atom, with root-mean-square velocities of 4.80 and 4.69 × 10⁵ m/s. With one relaxation time, the current's spin polarisation is 1%, in favour of the majority spin.", "The remaining notes are on the crystal's structure and ground state.", "The lowest calculated mixture of competing phases rests on the fitted energy of Cr, with which that metal's compounds are usually off by 0.1 eV for each of its atoms, and seldom by over 0.3. Alloys and other metal-rich compounds of Cr are left out in r²SCAN+U, and one of them might lower the mixture.", "The magnetic order is undecided, since the lowest states are too close to rank with confidence.", "The ground state's Fermi level lies about 0.6 eV above a gap of about 1.3 eV, with 1 electron between them for every 35 atoms.", "The crystal comes out as a metal with its U, which suits insulators: a U favours moments, and an order of charges or orbitals that would open a gap can be missed."]}, "run_times": {"this_property": ["r²SCAN+U single point with band energies, 5 runs (35 atoms, 240 k-points, spin-polarised): from 93 s (bands at 45 k-points) to 5.7 min (bands at 320 k-points) on 16 vCPUs (AMD EPYC), summing to 19 min.", "BoltzTraP2, band interpolation and Boltzmann transport, 3 runs (35 atoms, 8 bands): from 2 s (244 irreducible k-points) to 3 s (96 irreducible k-points) on 4 vCPUs (AMD EPYC), summing to 8 s.", "Together these used 5.1 vCPU-hours."]}}